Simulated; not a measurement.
{"formula": "La2CoSi2", "space_group": "C2/m", "property": "plasma frequency and Fermi velocity", "method": {"name": "r²SCAN", "program": "The DFT code and BoltzTraP2 26.3.1", "known_error": "In our tests on 28 metals, its plasma frequencies missed the measured ones by 13% in the median and were mostly too high, most of all in the magnets Fe and FeSn, at 1.7 and 2.6 times the measured."}, "notes": ["BoltzTraP2 interpolated the bands from 1874 irreducible k-points. The sums over the Fermi surface are at 300 K, without spin–orbit coupling. The plasma frequency is Drude's, unscreened. All electrons are taken to have one mean free path λ, which isn't calculated. Correlations that make electrons heavier are left out.", "These are the figures of the magnetic order that is given, and can change much with that order.", "The remaining notes are on the crystal's structure and ground state.", "r²SCAN puts the magnetic metals Cr, Fe and Co too low in energy beside many of their compounds, so one that has been made can seem unstable, most of all where that element is among its competing phases.", "r²SCAN can give a metal moments that are too large, or that the real one lacks, and can choose the wrong order."], "caution": "The crystal's structure or ground state is in some doubt; see the notes after the results.", "structure": {"cell": {"a": 11.199, "b": 4.247, "c": 10.871, "beta": 118.38}, "sites": [["La", "4i", 0.1137, 0, 0.4055], ["La", "4i", 0.2929, 0, 0.8558], ["Co", "4i", 0.4612, 0, 0.1998], ["Si", "4i", 0.0387, 0, 0.9117], ["Si", "4i", 0.403, 0, 0.3819]], "relaxed_in": "r²SCAN", "starting_structure": "a guess, made by putting other elements into a known structure and scaling its cell"}, "values": {"plasma_frequency_eV": 0.89, "rms_fermi_velocity_1e5_m_per_s": 1.54, "resistivity_times_mean_free_path_1e-16_ohm_m2": 103, "lowest_plasma_frequency_eV": 0.73, "highest_plasma_frequency_eV": 1.11, "resistivity_times_mean_free_path_along_best_axis_1e-16_ohm_m2": 72.6, "resistivity_times_mean_free_path_along_worst_axis_1e-16_ohm_m2": 151}, "ground_state": {"method": "r²SCAN", "program": "dft", "energy_above_hull_meV_per_atom": 86, "magnetic_order": "antiferromagnetic"}, "notes_on_the_results": {"notes": ["The plasma frequency is 1.11 eV at 7° from [10−1], 0.79 along b and 0.73 at 5° from [101], with a root mean square of 0.89. On their own k-mesh, these sums have 0.29 states per eV and atom at the Fermi level.", "The resistivity times λ is 72.6 × 10⁻¹⁶ Ω m² at 8° from [10−1], 115 along b and 151 at 6° from [101], with a harmonic mean of 103.", "The remaining notes are on the crystal's structure and ground state.", "Another structure of this formula, one built by analogy in space group C2/m too but with its atoms arranged differently, lies 6 meV per atom below the crystal.", "In its magnetic order, a distortion shifts atoms by up to 0.02 Å, which is averaged out in the structure that is given."]}, "run_times": {"this_property": ["r²SCAN single point with band energies, 11 runs (20 atoms, 256 k-points, spin-polarised): from 94 s (bands at 469 k-points) to 6.2 min (bands at 468 k-points) on 16 vCPUs, summing to 38 min.", "BoltzTraP2, band interpolation and Boltzmann transport, 4 runs (20 atoms): from 4 s (16 bands, 82 irreducible k-points) to 14 s (18 bands, 1,874 irreducible k-points) on 4 vCPUs (Intel Xeon), summing to 26 s.", "Together these used 10 vCPU-hours."]}}